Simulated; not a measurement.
{"formula": "Sc2CoAgGa4", "space_group": "Amm2", "property": "magnetic ground state among collinear orders", "method": {"name": "r²SCAN", "program": "dft", "known_error": "On metals of V to Ni other than oxides and halides in our tests, it told rightly whether a magnet has a net moment or is an antiferromagnet in 82 of 96, made strong magnets' net moments 14% too large on average, and gave moments to 13 of 22 that have no magnetic order. Its competing phases and elements may have used any of our builds. Put on one zero, their energies agreed within 0.13 meV per atom in nine of ten, but about one magnetic run in fifty ended in another state."}, "notes": ["The moments are spins alone, and a site's is that within a sphere whose radius is about 0.4 of its atom's shortest bond.", "r²SCAN puts the magnetic metals Cr, Fe and Co too low in energy beside many of their compounds, so one that has been made can seem unstable, most of all where that element is among its competing phases.", "Plain r²SCAN's moments in the antiferromagnetic metals that we tested were about right where the measured ones are large, but 1 to 2 μB too high where those are about 2 μB or less. Plain r²SCAN also gives moments, small or large, to many metals that have no magnetic order."], "caution": "Some of these results are doubtful; see the notes after them.", "values": {"magnetic_order": "antiferromagnetic", "kind_of_order_is_decided_in_this_method": false, "net_moment_μB_per_formula_unit": 0.0, "site_moments_μB": {"Co": [0.58, -0.58]}, "list_of_orders": [{"order": "the ground state's order (spins opposed in all of the Co–Co pairs at 4.15 Å and none at 6.49 Å)", "energy_meV_per_magnetic_atom": -1.0}, {"order": "no moments", "energy_meV_per_magnetic_atom": 0}]}, "structure": {"cell": {"a": 6.475, "b": 4.167, "c": 9.753}, "sites": [["Sc", "2a", 0, 0, 0], ["Sc", "2b", 0.5, 0, 0.1579], ["Co", "2a", 0, 0, 0.2766], ["Ag", "2b", 0.5, 0, 0.8708], ["Ga", "4c", 0.1905, 0, 0.7035], ["Ga", "4c", 0.2857, 0, 0.441]], "relaxed_in": "r²SCAN", "starting_structure": "a calculated one from the Open Quantum Materials Database"}, "ground_state": {"method": "r²SCAN", "program": "dft", "energy_above_hull_meV_per_atom": 84}, "notes_on_the_results": {"notes": ["By their coarse meshes of k-points, the list's energies can be several meV off.", "The magnetic order is undecided, since the lowest states are too close to rank with confidence. The values are for one of them. Spins are opposed in all of the Co–Co pairs at 4.17 Å and in half at 5.30 Å. The spins form alternating (011) layers, 3.8 Å apart. Only some starts reach its moments, and DFT often gives such a metal moments that the real one lacks, so this one's may not be real.", "This is the lowest state found from nine collinear starts. The list's distances and energies, per Co, are from rougher runs with fewer k-points, on the structure relaxed from parallel spins. With the two compared states relaxed and with the full k-points, this state lies 3.3 meV per Co below the state without moments."]}}